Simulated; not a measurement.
{"formula": "NiMnO2F2", "space_group": "P2/c", "property": "surface energy and band edges", "of": {"face": "(1 1 0)", "termination": "F, with O at 0.13 Å beneath it as cut"}, "method": {"name": "r²SCAN+U (U = 2.4 eV on Ni and 1.7 eV on Mn) on a slab, with HSE06 for the band edges that are marked so", "program": "dft", "known_error": "Magnets with a gap are untested, and on ten faces of other crystals ionisation energies were on average 0.8 eV too low in r²SCAN and 0.4 eV off in HSE06, and up to 1.7 and 1.1 too low. No slab in those tests had a U."}, "notes": ["The slab was started in the crystal's magnetic order, and no other was tried at the face.", "The band edges are the crystal's own, and leave out the face's states in the gap.", "The moments are sizes, for each element's outermost atoms, however deep those lie. Each is within a sphere whose radius is about 0.4 of its atom's shortest bond, so a change in that bond at the face changes the value by that alone.", "The cut breaks 5.7 Mn–F (1.98 Å) and 5.7 Ni–O (1.97 Å) bonds per nm², for the two new faces together.", "With a U, the d or f electrons at a face may have several states, and no other was sought.", "The slab is bare and stoichiometric. A learned potential (PET-OMat) chose its cut and starting positions, from which r²SCAN+U relaxed it, with its middle held. A reconstruction may have been missed.", "The remaining notes are on the crystal's structure and ground state.", "In our tests on oxides, the gap in r²SCAN with a U missed measured ones by 0.5 eV on average, and was about as often too wide as too narrow.", "r²SCAN+U can choose the wrong magnetic order, or give one to a crystal that really has none."], "structure": {"cell": {"a": 4.48, "b": 5.483, "c": 4.939, "beta": 89.86}, "sites": [["Ni", "2e", 0, 0.1668, 0.25], ["Mn", "2f", 0.5, 0.6163, 0.25], ["O", "4g", 0.2779, 0.3928, 0.4291], ["F", "4g", 0.2432, 0.1228, 0.9018]], "relaxed_in": "r²SCAN+U (U = 2.4 eV on Ni and 1.7 eV on Mn)", "starting_structure": "a calculated one, made by putting other elements into a structure from the Materials Project or the Crystallography Open Database and relaxing it with the learned potential PET-OMat", "slab": {"atoms": 120, "thickness_A": 17.3, "surface_cell": {"a": 4.94, "b": 14.16, "gamma": 90.1}}}, "values": {"surface_energy_J_per_m2": 0.87, "ionisation_energy_eV": 7.61, "electron_affinity_eV": 5.34, "ionisation_energy_hse06_eV": 8.4, "electron_affinity_hse06_eV": 4.97, "gap_at_face_eV": 2.0, "empty_surface_states_below_conduction_bottom_eV": 0.27, "tensile_surface_stress_averaged_over_directions_N_per_m": -0.1, "outer_atoms_move_out_from_slab_middle_A": {"F": -0.1}, "moment_within_spheres_of_topmost_atoms_μB": {"Ni": 1.69, "Mn": 2.45}, "their_moment_within_spheres_in_the_crystal_μB": {"Ni": 1.72, "Mn": 2.51}}, "ground_state": {"method": "r²SCAN+U", "program": "dft", "energy_above_hull_meV_per_atom": 42, "magnetic_order": "antiferromagnetic"}, "run_times": {"this_property": ["The learned potential PET-OMat, first guess at the structure, which DFT may not use (24 atoms): 10 s on 4 vCPUs (AMD EPYC).", "The learned potential PET-OMat, screening and relaxations of candidate slabs, 4 runs: from 93 s (at most 96 atoms, 1 face) to 4.3 min (at most 200 atoms, 4 faces) on 16 vCPUs, summing to 11 min.", "r²SCAN+U relaxation in a fixed cell, 6 runs (spin-polarised, cell with vacuum): from 22 s (24 atoms, 16 k-points, 4 steps) to 5.8 min (120 atoms, 8 k-points, 4 steps) on 16 vCPUs, summing to 15 min.", "r²SCAN+U single point, 11 runs (spin-polarised): from 6 s (24 atoms, 60 k-points) to 4.4 min (120 atoms, 10 k-points, cell with vacuum) on 16 vCPUs, summing to 14 min.", "r²SCAN+U single point (24 atoms, 9 k-points, spin-polarised, cell with vacuum): 30 s on 4 vCPUs (Intel Xeon).", "r²SCAN+U single point with band energies, 3 runs (spin-polarised, cell with vacuum): from 72 s (48 atoms, 25 k-points, bands at 46 k-points) to 12 min (120 atoms, 10 k-points, bands at 18 k-points) on 16 vCPUs, summing to 21 min.", "r²SCAN+U single point with band energies (24 atoms, 30 k-points, bands at 1 k-point, spin-polarised): 16 s on 4 vCPUs (Intel Xeon).", "HSE06 single point with band energies (24 atoms, 30 k-points, bands at 6 k-points, spin-polarised): 38 s on 16 vCPUs (AMD EPYC).", "HSE06 single point, 3 runs (spin-polarised, cell with vacuum): from 66 s (24 atoms, 9 k-points) to 11 min (72 atoms, 6 k-points) on 16 vCPUs (Intel Xeon), summing to 17 min.", "Together these used 21 vCPU-hours.", "These runs were for 3 cuts of its faces together."]}}